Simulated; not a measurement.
{"formula": "Sr3Ir2Sb3", "space_group": "Cmcm", "property": "Bader charges", "method": {"name": "r²SCAN+rVV10, with Bader's analysis of the density", "program": "our DFT code", "known_error": "In our tests on over 100 crystals, our DFT code's and VASP's mean charges of an element differed by 0.01 e in the median, and by about 0.3 e at most, in perchlorates, where our DFT code's match a calculation with all the electrons."}, "notes": ["Sites are numbered by element in the order of the structure's list, and are given only where an element's atoms differ by 0.05 e or more.", "A Bader charge is not an oxidation state: in a salt it's usually smaller, and in an alloy it also counts how the atoms share the space.", "Our own script averages the atoms' charges, and gives any maximum of the density on a bond between two like atoms of a non-metal or metalloid to those atoms.", "Electrons between the atoms, as in an electride, count as an atom's unless the density has a maximum there.", "The values leave out spin–orbit coupling."], "values": {"mean_charges_e": {"Sr": 1.35, "Ir": -1.36, "Sb": -0.45}, "charges_of_unlike_sites_e": {"Sb1": -1.02, "Sb2": -0.16}, "mean_basin_volumes_Å3": {"Sr": 19.6, "Ir": 28.9, "Sb": 31.2}}, "structure": {"cell": {"a": 4.619, "b": 11.652, "c": 15.614}, "sites": [["Sr", "4c", 0, 0.1385, 0.25], ["Sr", "8f", 0, 0.4259, 0.1088], ["Ir", "8f", 0, 0.2894, 0.6022], ["Sb", "4c", 0, 0.8354, 0.25], ["Sb", "8f", 0, 0.1476, 0.0361]], "relaxed_in": "r²SCAN+rVV10", "starting_structure": "a calculated one from the Alexandria database"}, "ground_state": {"method": "r²SCAN+rVV10", "program": "our DFT code", "energy_above_hull_meV_per_atom": 87, "magnetic_order": "none"}, "run_times": {"this_property": ["Our DFT code, r²SCAN+rVV10 single point with Bader charges (16 atoms, 288 k-points): 32 s on 16 vCPUs (Intel Xeon)."]}}